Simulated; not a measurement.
{"formula": "K4Co3F12", "space_group": "C2/m", "property": "relaxed structure and formation energy", "method": {"name": "r²SCAN+U (U = 2.3 eV on Co)", "program": "dft", "known_error": "On oxides and halides with a U in our tests, it missed measured formation enthalpies by 0.03 eV per atom and volumes by 1% on average. Its competing phases and elements may have used any of our builds. Put on one zero, their energies agreed within 0.13 meV per atom in nine of ten, but about one magnetic run in fifty ended in another state."}, "notes": ["A learned potential took the relaxation's first steps, and DFT finished it. No distortion of lower symmetry was looked for, except any that an order of spins or orbitals brings, so the crystal may be unstable against one.", "The hull is built from a list of measured and predicted phases of these elements, in the same method. Most of those were relaxed by a learned potential and then loosely by DFT, which in a few left the potential's cell as it was.", "The energies of the metals with a U, and of O₂, F₂ and Cl₂, each have a shift that is fitted to measured formation enthalpies.", "In our tests on fluorides of Cr and Co, the method favoured the metal's higher valence by about 0.2 eV per metal atom, which bears on the energy above the hull.", "A label such as K1 counts that element's sites, in the structure's order.", "The formation energy is relative to bcc K, Co's fitted energy and F₂'s fitted energy.", "In our tests on five chlorides and bromides, the gap in r²SCAN with a U was up to 1.5 eV too narrow. We have tested no fluoride, whose gap may be several eV too narrow.", "r²SCAN+U can choose the wrong magnetic order, or give one to a crystal that really has none.", "With a U, an order of the d orbitals can distort a crystal far more than it really does."], "caution": "Some of these results are doubtful; see the notes after them.", "structure": {"cell": {"a": 9.884, "b": 5.689, "c": 9.769, "beta": 109.32}, "sites": [["K", "4i", 0.1391, 0, 0.4122], ["K", "4i", 0.29, 0, 0.8662], ["Co", "2a", 0, 0, 0], ["Co", "4i", 0.4182, 0, 0.2551], ["F", "4i", 0.2086, 0, 0.1278], ["F", "4i", 0.3833, 0, 0.6409], ["F", "8j", 0.0489, 0.2612, 0.8807], ["F", "8j", 0.1224, 0.2516, 0.6447]], "relaxed_in": "r²SCAN+U (U = 2.3 eV on Co)", "before_relaxation": {"source": "a guess, made by putting other elements into another crystal's structure, and relaxing or resizing it with learned potentials", "space_group": "R-3m", "cell": {"a": 5.587, "c": 27.637}, "sites": [["K", "6c", 0, 0, 0.1378], ["K", "6c", 0, 0, 0.2877], ["Co", "3a", 0, 0, 0], ["Co", "6c", 0, 0, 0.4147], ["F", "18h", 0.1558, 0.8442, 0.451], ["F", "18h", 0.1601, 0.8399, 0.6257]]}}, "values": {"formation_energy_eV_per_atom": -2.639, "energy_above_hull_meV_per_atom": 4, "band_gap_eV": 1.45, "gap_is_direct": false, "least_direct_gap_eV": 2.33, "density_g_per_cm3": 3.6, "volume_Å3_per_atom": 13.64, "magnetic_order": "ferrimagnetic", "kind_of_order_is_decided_in_this_method": false, "net_moment_μB_per_formula_unit": 5.0, "dimensions_of_bonding": 3, "is_polar": false, "nearest_neighbours_Å": {"Co–F": 1.84, "K–F": 2.65}, "neighbours": {"K1": "12 F at 2.69 to 3.21 Å [KF₁₂ anticuboctahedron]", "K2": "12 F at 2.65 to 2.92 Å [KF₁₂ cuboctahedron]", "Co1": "6 F (2 at 2.03 and 4 at 2.04 Å) [CoF₆ octahedron, angles 87 to 93°]", "Co2": "6 F at 1.84 to 2.03 Å [CoF₆ octahedron, uneven bonds, angles 86 to 101°]", "F1": "2 Co at 2.03 Å (180° apart) and 4 K (2 at 2.84, 1 at 2.92 and 1 at 3.07 Å)", "F2 and F4": "1 Co at 1.84 to 1.89 Å and 4 K at 2.65 to 2.95 Å", "F3": "2 Co at 2.00 and 2.04 Å (174° apart) and 4 K (3 at 2.81 to 2.86 and 1 at 3.21 Å)"}, "shortest_distances_of_other_pairs_Å": {"K–Co": 3.46, "K–K": 3.65}, "lowest_mixture_of_other_formulas": [{"formula": "K2CoF5", "space_group": "C2/m", "share_of_atoms": 0.421, "formation_energy_eV_per_atom": -2.688, "structure_is_by_analogy": true}, {"formula": "KCoF4", "space_group": "Pbcm", "share_of_atoms": 0.316, "formation_energy_eV_per_atom": -2.542, "structure_is_by_analogy": true}, {"formula": "KCoF3", "space_group": "Pm-3m", "share_of_atoms": 0.263, "formation_energy_eV_per_atom": -2.694, "structure_is_from": "the Materials Project"}], "energy_above_that_mixture_meV_per_atom": 4}, "notes_on_the_results": {"notes": ["The crystal's relaxation began in space group R-3m with 19 atoms in the primitive cell, and didn't keep that symmetry.", "Through its 6 F, Co1 shares corners with 6 Co (Co–F–Co 174 to 180°). Through its 6 F, Co2 shares corners with 3 Co (Co–F–Co 174 to 180°). That count leaves out K.", "No other structure of this formula was found to lie lower.", "The magnetic order is undecided, since the lowest states are too close to rank with confidence.", "Occupations of the d shells' natural orbitals, out of 1 for each spin, with U = 2.3 eV on Co: Co1, majority 1.00 × 3, 0.99 × 2 and minority 1.00 × 2, 0.09 × 2, 0.03; Co2, majority 1.00 × 3, 0.99 × 2 and minority 1.00, 0.28, 0.25, 0.12, 0.11.", "The electrons with a U may settle in several states, and this is the lowest that a search found in this cell. The orbitals with a U have less symmetry than the starting structure, and the atoms were free to follow.", "The band gap runs from the top of the valence bands at the zone-boundary point k = (1, 0, 0) in the majority spin to the bottom of the conduction bands at the zone-boundary point k = (1, 0, 0) in the other. The least direct gap within one spin lies at the zone-boundary point k = (1, 0, −0.5). Here k is in the reciprocal axes of the conventional cell."]}, "run_times": {"relaxation_and_ground_state": ["The learned potential PET-OMat, first guess at the structure, which DFT may not use (19 atoms): 7 s on 4 vCPUs (AMD EPYC).", "r²SCAN+U single point, 3 runs (19 atoms, 32 k-points, spin-polarised): 59 to 99 s each on 4 vCPUs (Intel Xeon), summing to 3.9 min.", "r²SCAN+U search for the lowest filling of the orbitals, 3 runs (19 atoms, spin-polarised, light settings): from 46 s (15 k-points) to 10 min (16 k-points) on 4 vCPUs (Intel Xeon), summing to 17 min.", "r²SCAN+U single point, 12 runs (19 atoms): from 14 s (32 k-points, light settings) to 74 s (32 k-points, spin-polarised) on 4 vCPUs (Intel Xeon), summing to 8.3 min.", "r²SCAN+U single point, 10 runs (38 atoms, 16 k-points, spin-polarised, light settings): 9 to 19 s each on 16 vCPUs, summing to 2.3 min.", "r²SCAN+U relaxation, 8 runs (spin-polarised): from 23 s (19 atoms, 32 k-points, 8 steps) to 96 s (38 atoms, 80 k-points, 2 steps) on 16 vCPUs (Intel Xeon), summing to 6.0 min.", "r²SCAN+U single point with band energies, 3 runs (19 atoms, 160 k-points, spin-polarised): from 24 s (bands at 10 k-points) to 32 s (bands at 91 k-points) on 16 vCPUs (Intel Xeon), summing to 81 s.", "Together these used 4.5 vCPU-hours."]}}